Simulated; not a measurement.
{"formula": "AgMgGaSe3", "space_group": "Cm", "property": "point defect", "of": {"defect": "V on Mg's site"}, "method": {"name": "HSE06 supercell at one k-point, with the atoms held where r²SCAN+rVV10 left them after a search in PBEsol, and corrected for its size", "program": "VASP 6.6.1, with our DFT code for the band gap and the permittivities, and pydefect 0.10.1 for the correction", "known_error": "Twelve levels of V to Ni in five semiconductors, none an oxide or halide, lay 0.2 eV too near the valence band on average and up to 0.75."}, "notes": ["Charges from +3 to −3 were calculated, in a supercell of 48 atoms whose images lie 10.1 Å apart. There, at one mean-value k-point, away from Γ, VASP relaxed 39 defect structures with PBEsol, and then, with r²SCAN+rVV10, the best at each charge that the defect held. A relaxation stops, often at its first step in the second functional, once it is predicted to gain under 4 meV more in the first or 8 meV in the second, and that gain is counted. One that runs out of steps may have up to 50 meV left. The size correction (after Kumagai and Oba) uses a static permittivity of 8.3 to 9.9 by axis.", "Where V has a partly filled d or f shell, its levels are less sure, since its structures and spins come from semilocal functionals, and a hybrid too can misplace such a shell.", "Only the nearest neighbours are listed, so longer bonds may be left out.", "The remaining notes are on the crystal's structure and ground state.", "r²SCAN+rVV10 puts Cu's and Ag's filled d levels too high, so such a compound's gap is typically 0.6 to 1.1 eV too narrow, and can close."], "structure": {"cell": {"a": 13.7, "b": 4.051, "c": 6.013, "beta": 115.65}, "sites": [["Ag", "2a", 0, 0, 0], ["Mg", "2a", 0.3271, 0, 0.3167], ["Ga", "2a", 0.6588, 0, 0.6695], ["Se", "2a", 0.1665, 0, 0.4377], ["Se", "2a", 0.4977, 0, 0.7179], ["Se", "2a", 0.8182, 0, 0.0538]], "relaxed_in": "r²SCAN+rVV10", "starting_structure": "a calculated one, made by putting other elements into a structure from the Materials Project or the Crystallography Open Database and relaxing it with the learned potential PET-OMat"}, "values": {"host_band_gap_eV": 1.3, "stable_charges": [1, 0], "transition_levels": [{"charges": "+1/0", "above_valence_band_eV": 0.52, "below_conduction_band_eV": 0.78}]}, "ground_state": {"method": "r²SCAN+rVV10", "program": "our DFT code", "energy_above_hull_meV_per_atom": 37, "magnetic_order": "none"}, "notes_on_the_results": {"notes": ["VASP then ran HSE06 on three of the defect's structures and on the perfect cell, with the atoms held. Those are the states that were stable in r²SCAN or might become so, with any other spin that lay lowest in PBEsol but that neither of the two could hold, and the hybrid hasn't tested any other charge. The valence-band top is the perfect cell's highest level, moved by r²SCAN's step from its k-point to the true top, and the gap of 1.3 eV is HSE06's by our DFT code.", "As the Fermi level rises through the gap, the defect's charge goes from +1 to 0. (+1/0) lies 0.52 eV above the valence-band top and 0.78 eV below the conduction-band bottom. No negative state was found to be stable in the gap.", "Counting from the valence-band top, the study from r²SCAN+rVV10's energies, in the same gap, has (+1/0) at 0.68 eV.", "At a charge of +1, with two unpaired electrons and 90% of the atoms' spin on one V, it has 4 Se at 2.43 to 2.50 Å, where Mg had 4 Se at 2.53 to 2.60 Å. At a charge of 0, with three unpaired electrons and 93% of the atoms' spin on one V, it has 4 Se at 2.50 to 2.58 Å, where Mg had 4 Se at 2.53 to 2.60 Å.", "In HSE06 some of the charge is in a band at a charge of +3, so that state is left out."]}, "run_times": {"this_property": ["Our DFT code, r²SCAN single point, 2 runs (6 atoms): 11 s (64 k-points) and 38 s (243 k-points) on 4 vCPUs (Intel Xeon).", "Our DFT code, r²SCAN single point with band energies, 3 runs (6 atoms): from 9 s (135 k-points, bands at 4 k-points) to 66 s (144 k-points, bands at 283 k-points) on 4 vCPUs, summing to 85 s.", "Our DFT code, HSE06 single point with band energies (6 atoms, 135 k-points, bands at 2 k-points): 62 s on 16 vCPUs (AMD EPYC).", "Our DFT code, r²SCAN DFPT Γ-point phonons, permittivity and Born charges with their ground state (6 atoms, 144 k-points, further k-points of its own for the field's response): 1.7 min on 4 vCPUs (AMD EPYC 9R45).", "pydefect, finite-size charge corrections, 46 runs: 2 to 4 s each on 4 vCPUs, summing to 1.9 min.", "Its runs, timed or not, include those on the perfect crystal, and the semilocal search for the defect's structures."]}}